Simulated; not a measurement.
{"formula": "Ba6Sc2W3O18", "space_group": "R-3m", "property": "electric field gradients and quadrupole couplings", "method": {"name": "r²SCAN", "program": "dft", "known_error": "In our tests on 74 crystals, 83 quadrupole couplings of various elements lay typically 10% from the measured ones, and within 25% four times in five, though small ones can be far off."}, "notes": ["The gradients are for atoms at rest. Vzz is the tensor's principal value of largest size. A coupling is the size of eQVzz/h, for the isotope's tabulated quadrupole moment Q (Stone, IAEA, INDC(NDS)-0833, 2021). A site's number counts its element's sites in the structure's order.", "Spin–orbit coupling is left out, which can move the gradients at and beside W. In our tests it moved some heavy elements' by next to nothing, and Bi's in Bi₂Se₃ by over half.", "We haven't compared a gradient at W1 and W2 with measurement, so the known error doesn't cover it.", "The remaining notes are on the crystal's structure and ground state.", "In a wide-gap oxide of Ti, V, Nb, Ta, Mo or W, the gap in r²SCAN is typically 0 to 15% below the measured edge of absorption, by our tests."], "structure": {"cell": {"a": 5.783, "c": 42.247}, "sites": [["Ba", "6c", 0, 0, 0.0858], ["Ba", "6c", 0, 0, 0.1883], ["Ba", "6c", 0, 0, 0.3627], ["Sc", "6c", 0, 0, 0.2752], ["W", "3a", 0, 0, 0], ["W", "6c", 0, 0, 0.4477], ["O", "18h", 0.1581, 0.8419, 0.9738], ["O", "18h", 0.1593, 0.8407, 0.4169], ["O", "18h", 0.1588, 0.8412, 0.5309]], "relaxed_in": "r²SCAN", "starting_structure": "a guess, made by putting other elements into another crystal's structure, and relaxing or resizing it with learned potentials"}, "values": {"sites": {"Ba1": {"Vzz_1e21_V_per_m2": -0.077, "asymmetry": 0.0, "isotope": "137Ba", "quadrupole_coupling_size_MHz": 0.438, "highest_NQR_line_MHz": 0.219}, "Ba2": {"Vzz_1e21_V_per_m2": 0.63, "asymmetry": 0.0, "isotope": "137Ba", "quadrupole_coupling_size_MHz": 3.59, "highest_NQR_line_MHz": 1.79}, "Ba3": {"Vzz_1e21_V_per_m2": -3.21, "asymmetry": 0.0, "isotope": "137Ba", "quadrupole_coupling_size_MHz": 18.3, "highest_NQR_line_MHz": 9.15}, "Sc": {"Vzz_1e21_V_per_m2": 0.87, "asymmetry": 0.0, "Vzz_axis": "along c", "isotope": "45Sc", "quadrupole_coupling_size_MHz": 4.63, "highest_NQR_line_MHz": 0.991}, "W1": {"Vzz_1e21_V_per_m2": 2.3, "asymmetry": 0.0}, "W2": {"Vzz_1e21_V_per_m2": 10.3, "asymmetry": 0.0}, "O1": {"Vzz_1e21_V_per_m2": 1.54, "asymmetry": 0.0, "isotope": "17O", "quadrupole_coupling_size_MHz": 0.952, "highest_NQR_line_MHz": 0.286}, "O2": {"Vzz_1e21_V_per_m2": 2.47, "asymmetry": 0.15, "isotope": "17O", "quadrupole_coupling_size_MHz": 1.53, "highest_NQR_line_MHz": 0.457}, "O3": {"Vzz_1e21_V_per_m2": -1.79, "asymmetry": 0.09, "isotope": "17O", "quadrupole_coupling_size_MHz": 1.11, "highest_NQR_line_MHz": 0.332}}}, "ground_state": {"method": "r²SCAN", "program": "dft", "energy_above_hull_meV_per_atom": 0, "magnetic_order": "none"}, "run_times": {"this_property": ["r²SCAN single point with electric field gradients (29 atoms, 100 k-points): 22 s on 4 vCPUs (AMD EPYC)."]}}